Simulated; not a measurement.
{"formula": "Ca3Ga2Ge4O14", "space_group": "C2", "property": "surface energy and band edges", "of": {"face": "(1 1 0)", "terminations": ["O, with Ca at 0.94 Å beneath it as cut", "O, with Ca at 0.78 Å beneath it as cut"]}, "method": {"name": "r²SCAN on a slab", "program": "dft"}, "notes": ["The cut isn't flat, but goes round some atoms.", "The cut breaks 15.0 Ca–O (2.39 to 2.93 Å), 2.5 Ga–O (1.88 Å) and 2.5 Ge–O (1.79 Å) bonds per nm², for the two new faces together.", "The slab's two sides differ, so its energy and stress are their means, and any pair of numbers is in the order of the terminations.", "The slab is bare and stoichiometric. A learned potential (PET-OMat) chose its cut and starting positions, from which r²SCAN relaxed it, with its middle held.", "The remaining notes are on the crystal's structure and ground state.", "The gap in r²SCAN is typically 20 to 30% too narrow, by our tests."], "caution": "Some of these results are doubtful; see the notes after them.", "structure": {"cell": {"a": 13.868, "b": 8.166, "c": 4.97, "beta": 91.39}, "sites": [["Ca", "2a", 0, 0, 0], ["Ca", "4c", 0.2137, 0.3821, 0.9998], ["Ga", "4c", 0.1141, 0.7143, 0.4829], ["Ge", "2a", 0, 0.5912, 0], ["Ge", "2b", 0, 0.345, 0.5], ["Ge", "4c", 0.1688, 0.0919, 0.4663], ["O", "4c", 0.0351, 0.7608, 0.7634], ["O", "4c", 0.0681, 0.4384, 0.7556], ["O", "4c", 0.0713, 0.2045, 0.3127], ["O", "4c", 0.1095, 0.5579, 0.2168], ["O", "4c", 0.1539, 0.9033, 0.2997], ["O", "4c", 0.1651, 0.089, 0.8101], ["O", "4c", 0.2308, 0.6812, 0.6817]], "relaxed_in": "r²SCAN", "starting_structure": "a calculated one from the Materials Project", "slab": {"atoms": 69, "thickness_A": 21.1, "surface_cell": {"a": 4.97, "b": 8.05, "gamma": 88.8}}}, "values": {"mean_surface_energy_J_per_m2": null, "ionisation_energy_eV": null, "electron_affinity_eV": null}, "ground_state": {"method": "r²SCAN", "program": "dft", "energy_above_hull_meV_per_atom": 31, "magnetic_order": "none"}, "notes_on_the_results": {"notes": ["More than 3.5 Å below the face, neighbouring atoms move 0.5 Å against each other as the slab relaxes, so it may no longer be a piece of this crystal. So its figures are unreliable, and none is given as a value."], "on_the_method": {"known_error": "None applies, since it gives no value."}}, "run_times": {"this_property": ["The learned potential PET-OMat, first guess at the structure, which DFT may not use (23 atoms): 9 s on 4 vCPUs (Intel Xeon).", "The learned potential PET-OMat, screening and relaxations of candidate slabs, 3 runs (at most 128 atoms): from 1.8 min (1 face) to 16 min (15 faces) on 16 vCPUs, summing to 22 min.", "r²SCAN relaxation in a fixed cell, 6 runs (cell with vacuum): from 17 s (46 atoms, 8 k-points, 7 steps) to 84 s (115 atoms, 4 k-points, 6 steps) on 16 vCPUs (AMD EPYC), summing to 3.9 min.", "r²SCAN single point, 12 runs: from 15 s (23 atoms, 120 k-points) to 3.0 min (69 atoms, 77 k-points, cell with vacuum) on 16 vCPUs, summing to 11 min.", "r²SCAN single point, 4 runs: from 21 s (23 atoms, 54 k-points) to 30 s (23 atoms, 60 k-points) on 4 vCPUs (AMD EPYC), summing to 1.8 min.", "r²SCAN single point with band energies, 3 runs (cell with vacuum): from 72 s (69 atoms, 15 k-points, bands at 22 k-points) to 3.7 min (115 atoms, 9 k-points, bands at 17 k-points) on 16 vCPUs, summing to 7.9 min.", "r²SCAN single point with band energies (23 atoms, 36 k-points, bands at 1 k-point): 16 s on 4 vCPUs (AMD EPYC).", "HSE06 single point with band energies (23 atoms, 36 k-points, bands at 1 k-point): 30 s on 16 vCPUs (AMD EPYC).", "HSE06 single point, 2 runs (cell with vacuum): 55 s (46 atoms, 6 k-points) and 57 s (69 atoms, 4 k-points) on 16 vCPUs (AMD EPYC).", "Together these used 13 vCPU-hours.", "These runs were for 3 cuts of its faces together."]}}